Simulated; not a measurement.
{"formula": "Mg4ZnSe5", "space_group": "R3m", "property": "point defect", "of": {"defect": "interstitial Se"}, "method": {"name": "r²SCAN+rVV10 supercell at one k-point, searched from several starting structures in PBEsol, corrected for its size, and set against HSE06's band edges", "program": "VASP 6.6.1, with our DFT code for the band edges and the permittivity, and pydefect 0.10.1 for the correction", "known_error": "This sort of defect wasn't checked systematically, but donors' levels deeper than 0.1 eV were 0.4 eV from measured ones on average, and anion vacancies' 0.6 eV; formation energies were 0.5 eV off for Schottky and Frenkel pairs, nearly all in halides, and a like calculation of neutral oxygen vacancies was 0.8 eV off."}, "notes": ["Charges from +2 to −2 were calculated, in a supercell of 70 atoms whose images lie 11.0 Å apart. There, at one mean-value k-point, away from Γ, VASP relaxed 16 defect structures with PBEsol, and then, with r²SCAN+rVV10, the best at each charge that the defect held. A relaxation stops, often at its first step in the second functional, once it is predicted to gain under 4 meV more in the first or 8 meV in the second, and that gain is counted. One that runs out of steps may have up to 50 meV left. The size correction (after Kumagai and Oba) uses a static permittivity of 7.0 to 7.3 by axis.", "The remaining notes are on the crystal's structure and ground state.", "The gap in r²SCAN+rVV10 is typically 20 to 30% too narrow, by our tests."], "caution": "Some of these results are doubtful; see the notes after them.", "values": {"host_band_gap_eV": 3.05, "stable_charges": [2, 0, -1, -2], "further_charges_may_be_stable": true, "transition_levels": [{"charges": "+2/0", "above_valence_band_eV": 0.35, "below_conduction_band_eV": 2.7}, {"charges": "0/-1", "above_valence_band_eV": 2.75, "below_conduction_band_eV": 0.3}, {"charges": "-1/-2", "above_valence_band_eV": 2.89, "below_conduction_band_eV": 0.15}], "formation_energy_with_fermi_level_at_valence_band_top_eV": {"+2": 0.92, "+1": 1.29, "0": 1.62, "-1": 4.37, "-2": 7.26}, "formation_energy_with_fermi_level_in_mid_gap_eV": 1.62, "growth_for_these_energies": {"favours_the_defect": "most", "chemical_potentials_from_elements_at_0_K_eV": {"Se": -0.07}, "in_equilibrium_with": ["the phases into which the crystal would decompose, in its place", "solid MgSe from the Materials Project", "solid MgSe₂ from the Materials Project"]}, "opposite_growth": {"chemical_potentials_from_elements_at_0_K_eV": {"Se": -1.66}, "in_equilibrium_with": ["the phases into which the crystal would decompose, in its place", "elemental Zn", "solid ZnSe from the Materials Project"], "adds_to_formation_energy_eV": 1.59}, "unpaired_electrons": {"+2": 0, "0": 0, "-1": 1, "-2": 0}, "capture_of_a_carrier": {"charge_before": 2, "captures": "electron", "zero_phonon_line_eV": 2.68, "relaxation_energy_eV": 1.22, "mean_phonon_energy_meV": 19, "huang_rhys_factor": null, "classical_barrier_to_nonradiative_capture_eV": 0.44, "emission_peak_if_radiative_eV": 1.46, "emission_width_at_300_K_eV": 0.61}}, "structure": {"cell": {"a": 4.146, "c": 50.966}, "sites": [["Mg", "3a", 0, 0, 0], ["Mg", "3a", 0, 0, 0.1979], ["Mg", "3a", 0, 0, 0.4011], ["Mg", "3a", 0, 0, 0.5989], ["Zn", "3a", 0, 0, 0.7994], ["Se", "3a", 0, 0, 0.1475], ["Se", "3a", 0, 0, 0.3508], ["Se", "3a", 0, 0, 0.5486], ["Se", "3a", 0, 0, 0.7514], ["Se", "3a", 0, 0, 0.9497]], "relaxed_in": "r²SCAN+rVV10", "starting_structure": "a calculated one from the Alexandria database"}, "ground_state": {"method": "r²SCAN+rVV10", "program": "our DFT code", "energy_above_hull_meV_per_atom": 30, "magnetic_order": "none"}, "notes_on_the_results": {"notes": ["Aligned by the mean electrostatic potential, HSE06's valence-band top lies 0.35 eV below r²SCAN+rVV10's, and its conduction-band bottom 0.17 eV above r²SCAN+rVV10's, whose gap is 2.53 eV with the supercell's settings. Unless it is said below, a deep level stays put while those edges move, so its depth changes by that edge's shift.", "The level (+2/0) takes more than one electron at once, but there the charge +1 lies 0.02 eV higher, so near that a negative U isn't shown.", "At a charge of −2, it has 1 Zn at 2.31 Å and 3 Mg at 2.46 Å. At a charge of −1, with one unpaired electron and 82% of the atoms' spin on two Se, it has 1 Zn at 2.35 Å, 3 Mg at 2.62 to 2.71 Å and 1 Se at 2.79 Å, and one Se atom has moved 0.9 Å away from it. At a charge of 0, it has 1 Se at 2.39 Å and 3 Mg at 2.49 to 2.66 Å, and one Se atom has moved 1.2 Å away from it. At a charge of +2, it has 2 Se at 2.43 to 2.49 Å and 1 Mg at 2.70 Å, and one Mg atom has moved 1.9 Å away from it.", "These energies put the crystal 30 meV per atom above its competing phases of other formulas, which is within the functional's error, so it is taken as level with them, which narrows the chemical potentials' range or fixes them. From its element at 0 K, whatever else that would form, it costs 0.07 eV less.", "At a charge of +2 the defect can capture an electron from the conduction-band bottom, which frees 2.68 eV. The atoms then move, by 18.0 amu^½ Å in mass-weighted distance, and give 1.22 eV to phonons, so the emission peaks at 1.46 eV. Of that relaxation, 0.05 eV is the correction for the cell's size, mostly for the ions' polarisation beyond it. The motion and its forces are only those within the cell. By the forces that set off that motion, the phonons' mean energy is 19 meV, and so the Huang–Rhys factor is 63. That makes the band 0.36 eV wide at half its height in the cold, and 0.61 eV at 300 K. The two states' parabolas cross 0.44 eV up, which is the classical barrier to capture without light. Any error in HSE06's gap passes into these energies. This capture is at the level (+2/+1), 0.36 eV above the valence-band top and 2.68 eV below the conduction-band bottom. That isn't among the levels above, since the state at a charge of +1 misses being stable by 0.02 eV where it comes nearest. In that state, with one unpaired electron and 62% of the atoms' spin on two Se, it has 1 Se at 2.33 Å and 3 Mg at 2.57 to 2.76 Å, and one Se atom has moved 1.3 Å away from it. Stiff modes rule the phonons' mean energy, and far softer ones the atoms' motion, so that Huang–Rhys factor can't be trusted. In our tests in GaN, this method's emission peaks were 0.15 to 0.9 eV too low.", "That near the conduction-band bottom, and at so high a charge, (−1/−2) may not lie in the gap at all, given the error of the correction for the cell's size. Not every starting structure settled in the search for a distortion that traps a hole at a charge of −2, so a lower state at a charge of −1 may have been missed.", "These further numbers aren't settled. At a charge of −1 the search for a trapped hole found one that is bound by 3.09 eV, but without the hole that structure relaxes in PBEsol to 0.33 eV below the counted one at −2.", "The level (+2/0) lies inside r²SCAN's own valence band, and would leave the gap if it moved with that edge to HSE06's. The level (−1/−2) lies inside r²SCAN's own conduction band, and would leave the gap if it moved with that edge to HSE06's. The charge −1 is stable by only 0.07 eV, which is within this method's error, so it may not be stable at all. Each charge's spin was chosen at a k-point that splits degenerate levels, and in PBEsol unless another came close there, so a higher one may be the true one. Only its likeliest places were calculated, so a lower one may have been missed. Only the nearest neighbours are listed, so longer bonds may be left out. HSE06 often makes so wide a gap too narrow, by a few tenths of an eV or, in the widest, by over 2 eV, so levels may lie further from one edge or both than is given, and one just inside the true gap may be missed. The edges' error also passes into the formation energies of charged states, and of those with a shallow or localised carrier."]}, "run_times": {"this_property": ["Our DFT code, r²SCAN single point, 2 runs (10 atoms): 6 s (49 k-points) and 10 s (196 k-points) on 4 vCPUs (AMD EPYC 9R45).", "Our DFT code, r²SCAN single point with band energies, 3 runs (10 atoms): from 6 s (49 k-points, bands at 3 k-points) to 13 s (49 k-points, bands at 28 k-points) on 4 vCPUs, summing to 28 s.", "Our DFT code, HSE06 single point (10 atoms, 49 k-points): 31 s on 16 vCPUs (Intel Xeon).", "Our DFT code, r²SCAN DFPT Γ-point phonons, permittivity and Born charges with their ground state (10 atoms, 100 k-points, further k-points of its own for the field's response): 3.6 min on 4 vCPUs (Intel Xeon).", "pydefect, finite-size charge corrections, 26 runs: 2 to 3 s each on 4 vCPUs, summing to 59 s.", "Its runs, timed or not, include those on the perfect crystal, and any on an element, but not those behind its hull of competing phases."]}}